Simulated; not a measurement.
{"formula": "PaNp2O6", "space_group": "Immm", "property": "relaxed structure and formation energy", "method": {"name": "r²SCAN+U (U = 1 eV on Np)", "program": "dft", "known_error": "On 18 oxides and halides of Np and Pu in our tests, each left out of the fit of its elements' energies, it missed measured formation enthalpies by 0.04 eV per atom on average, but, partly against estimated enthalpies, it put some halides 0.05 to 0.27 too low."}, "notes": ["A learned potential took the relaxation's first steps, and DFT finished it. No distortion of lower symmetry was looked for, except any that an order of spins or orbitals brings, so the crystal may be unstable against one.", "The values with spin–orbit coupling rest on a further run, with no atom moved and the spins started along c. All the others leave it out.", "The hull is built from a list of measured and predicted phases of these elements, in the same method. Most of those were relaxed by a learned potential and then loosely by DFT, which in a few left the potential's cell as it was.", "The energies of the metals with a U, and of O₂, F₂ and Cl₂, each have a shift that is fitted to measured formation enthalpies.", "The states at the Fermi level are averaged over about 0.1 eV.", "A label such as O1 counts that element's sites, in the structure's order.", "The formation energy is relative to tetragonal Pa, Np's fitted energy and O₂'s fitted energy.", "Our list of phases has no other structure of this formula, so none was compared.", "Few compounds of Pa have been made, so a missing competing phase is likelier than usual.", "The moments on neptunium are the spins alone, without the orbital moment, which opposes the spin and is usually as large or larger. The real moments on neptunium, and their order, may be quite different, or they may vanish.", "Protactinium and neptunium have no stable isotopes, so this crystal is radioactive.", "The formation energy isn't corrected for spin–orbit coupling.", "r²SCAN+U can choose the wrong magnetic order, or give one to a crystal that really has none."], "caution": "Some of these results are doubtful; see the notes after them.", "values": {"formation_energy_eV_per_atom": -3.836, "energy_above_hull_meV_per_atom": 6, "band_gap_eV": 0.0, "states_at_fermi_level_per_eV_per_atom": 0.27, "unenhanced_sommerfeld_coefficient_mJ_per_K2_per_mol_of_atoms": 0.64, "density_g_per_cm3": 10.88, "volume_Å3_per_atom": 13.58, "magnetic_order": "antiferromagnetic", "kind_of_order_is_decided_in_this_method": false, "net_moment_μB_per_formula_unit": 0.0, "band_gap_with_spin_orbit_eV": 0.0, "states_at_fermi_level_with_spin_orbit_per_eV_per_atom": 0.31, "dimensions_of_bonding": 3, "is_polar": false, "nearest_neighbours_Å": {"Pa–O": 2.29, "Np–O": 2.38}, "neighbours": {"Pa": "8 O (4 at 2.29 and 4 at 2.32 Å) [PaO₈ cube]", "Np": "8 O (4 at 2.38, 2 at 2.41 and 2 at 2.42 Å) [NpO₈ cube]", "O1": "2 Pa at 2.32 Å and 2 Np at 2.41 Å", "O2": "1 Pa at 2.29 Å and 3 Np (2 at 2.38 and 1 at 2.42 Å)"}, "shortest_distances_of_other_pairs_Å": {"Pa–Pa": 3.85, "Np–Np": 3.85, "Pa–Np": 3.86}, "lowest_mixture_of_other_formulas": [{"formula": "PaNp3O8", "space_group": "Cmmm", "share_of_atoms": 0.667, "formation_energy_eV_per_atom": -3.807, "structure_is_by_analogy": true}, {"formula": "PaNpO4", "space_group": "I4_1/amd", "share_of_atoms": 0.333, "formation_energy_eV_per_atom": -3.912, "structure_is_by_analogy": true}], "energy_above_that_mixture_meV_per_atom": 6}, "structure": {"cell": {"a": 3.848, "b": 5.475, "c": 11.605}, "sites": [["Pa", "2a", 0, 0, 0], ["Np", "4i", 0, 0, 0.3335], ["O", "4h", 0, 0.2635, 0.5], ["O", "8l", 0, 0.2443, 0.1602]], "relaxed_in": "r²SCAN+U (U = 1 eV on Np)", "before_relaxation": {"source": "a calculated one from the Alexandria database", "space_group": "Immm", "cell": {"a": 3.838, "b": 5.436, "c": 11.53}, "sites": [["Pa", "2a", 0, 0, 0], ["Np", "4i", 0, 0, 0.3316], ["O", "4h", 0, 0.2576, 0.5], ["O", "8l", 0, 0.2466, 0.1633]]}}, "notes_on_the_results": {"notes": ["Through its 8 O, Pa shares edges with 2 Pa and 10 Np. Through its 8 O, Np shares edges with 5 Pa and 7 Np.", "The magnetic order is undecided, since the lowest states are too close to rank with confidence.", "An order of the f orbitals shifts atoms by up to 0.01 Å, which is averaged out in the structure that is given.", "Occupations of the f shells' natural orbitals, out of 1 for each spin, with U = 1 eV on Np: Np, majority 0.99 × 3, 0.53, 0.10, 0.05, 0.04 and minority 0.09, 0.04 × 2, 0.03, 0.02 × 3. These 5f orbitals are found without spin–orbit coupling, which would mix them, so the real states are combinations of them.", "The electrons with a U may settle in several states, and this is the lowest that a search found in this cell. The orbitals with a U have less symmetry than the starting structure, and the atoms were free to follow.", "It has no gap, as the valence and conduction bands overlap, by at least 0.63 eV. r²SCAN puts the filled 5f levels of protactinium too high and the empty ones too low, which can close a gap. Such salts are usually insulators, so the real crystal may well have a gap.", "With spin–orbit coupling it has no gap, as the valence and conduction bands overlap by at least 0.56 eV. Without it there is none, as they overlap by at least 0.63 eV. The two overlaps come from different k-points, so a change in them needn't all be the coupling's."]}, "run_times": {"relaxation_and_ground_state": ["The learned potential PET-OMat, first guess at the structure, which DFT may not use (9 atoms): 7 s on 4 vCPUs (Intel Xeon).", "r²SCAN+U single point, 13 runs (spin-polarised): from 49 s (9 atoms, 72 k-points) to 3.9 min (18 atoms, 72 k-points, light settings) on 4 vCPUs (Intel Xeon), summing to 22 min.", "r²SCAN+U single point, 7 runs (spin-polarised, light settings): from 41 s (18 atoms, 72 k-points) to 5.0 min (36 atoms, 80 k-points) on 16 vCPUs (Intel Xeon), summing to 15 min.", "r²SCAN+U search for the lowest filling of the orbitals, 3 runs (spin-polarised, light settings): from 53 s to 1.9 min (both of those: 9 atoms, 32 k-points) on 4 vCPUs (Intel Xeon), summing to 3.9 min.", "r²SCAN+U relaxation, 6 runs (spin-polarised): from 78 s (9 atoms, 960 k-points, 2 steps) to 5.0 min (18 atoms, 480 k-points, 4 steps) on 16 vCPUs, summing to 15 min.", "r²SCAN+U single point with band energies, 3 runs (18 atoms, 480 k-points, spin-polarised): from 2.4 min (bands at 10 k-points) to 3.7 min (bands at 183 k-points) on 16 vCPUs (Intel Xeon), summing to 9.7 min.", "r²SCAN+U single point with density of states (18 atoms, 72 k-points, 576-point k-mesh for the density of states, spin-polarised): 87 s on 16 vCPUs (Intel Xeon).", "r²SCAN+U+SOC single point with density of states (18 atoms, 72 k-points, 576-point k-mesh for the density of states): 14 min on 16 vCPUs (Intel Xeon).", "r²SCAN+U+SOC single point with band energies (18 atoms, 72 k-points, bands at 12 k-points): 4.7 min on 16 vCPUs (Intel Xeon).", "Together these used 17 vCPU-hours."]}}